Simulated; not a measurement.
{"formula": "SrAg3In9", "space_group": "C2/m", "property": "relaxed structure and formation energy", "method": {"name": "r²SCAN", "program": "dft", "known_error": "On alloys and other crystals with few anions or none in our tests, it missed measured formation enthalpies by 0.05 eV per atom and volumes by 1.5% on average. Its competing phases and elements may have used any of our builds. Put on one zero, their energies agreed within 0.13 meV per atom in nine of ten, but about one magnetic run in fifty ended in another state."}, "notes": ["A learned potential took the relaxation's first steps, and DFT finished it. No distortion of lower symmetry was looked for, except any that an order of spins or orbitals brings, so the crystal may be unstable against one.", "The hull is built from a list of measured and predicted phases of these elements, in the same method. Most of those were relaxed by a learned potential and then loosely by DFT, which in a few left the potential's cell as it was.", "In our tests the cohesive energies of 22 transition metals missed by 0.4 eV per atom on average, and a compound carries its elements' errors in proportion.", "The states at the Fermi level are averaged over about 0.1 eV.", "A label such as Ag1 counts that element's sites, in the structure's order.", "The formation energy is relative to fcc Sr (ferromagnetic in r²SCAN, unlike the real metal; the moments lower that metal by about 8 meV per Sr atom), fcc Ag and tetragonal In.", "Our list of phases has no other structure of this formula, so none was compared."], "values": {"formation_energy_eV_per_atom": -0.145, "energy_above_hull_meV_per_atom": 55, "cohesive_energy_eV_per_atom": 2.61, "band_gap_eV": 0.0, "states_at_fermi_level_per_eV_per_atom": 0.38, "unenhanced_sommerfeld_coefficient_mJ_per_K2_per_mol_of_atoms": 0.88, "density_g_per_cm3": 7.6, "volume_Å3_per_atom": 24.27, "magnetic_order": "none", "dimensions_of_bonding": 3, "is_polar": false, "nearest_neighbours_Å": {"Ag–In": 2.94, "Ag–Ag": 2.95, "Sr–In": 3.63}, "neighbours": {"Sr": "14 In at 3.63 to 3.82 Å and 6 Ag (2 at 3.92 and 4 at 4.02 Å)", "Ag1": "10 In (4 at 2.94, 2 at 2.95 and 4 at 3.30 Å) and 2 Sr at 3.92 Å [icosahedron]", "Ag2": "2 Ag at 2.95 Å, 8 In at 2.97 to 3.07 Å and 2 Sr at 4.02 Å [icosahedron]", "In1": "2 Ag at 2.95 Å, 8 In (4 at 3.09 and 4 at 3.23 Å) and 2 Sr at 3.82 Å [icosahedron]", "In2": "3 Ag (1 at 2.94, 1 at 2.97 and 1 at 3.00 Å), 7 In at 3.04 to 3.36 Å and 2 Sr at 3.68 and 3.72 Å [distorted icosahedron]", "In3": "3 Ag (1 at 3.02, 1 at 3.07 and 1 at 3.30 Å), 9 In at 3.09 to 3.63 Å and 1 Sr at 3.63 Å"}, "lowest_mixture_of_other_formulas": [{"formula": "Sr2AgIn12", "space_group": "P4/nbm", "share_of_atoms": 0.472, "formation_energy_eV_per_atom": -0.295, "structure_is_from": "Alexandria"}, {"formula": "AgIn2", "space_group": "Fm-3m", "share_of_atoms": 0.346, "formation_energy_eV_per_atom": -0.066, "structure_is_by_analogy": true}, {"formula": "SrAg6In6", "space_group": "Immm", "share_of_atoms": 0.182, "formation_energy_eV_per_atom": -0.208, "structure_is_from": "Alexandria"}], "energy_above_that_mixture_meV_per_atom": 55}, "structure": {"cell": {"a": 5.905, "b": 14.964, "c": 7.632, "beta": 110.65}, "sites": [["Sr", "2a", 0, 0, 0], ["Ag", "2d", 0, 0.5, 0.5], ["Ag", "4e", 0.25, 0.25, 0], ["In", "2c", 0, 0, 0.5], ["In", "8j", 0.0921, 0.3905, 0.2126], ["In", "8j", 0.1649, 0.1796, 0.3418]], "relaxed_in": "r²SCAN", "before_relaxation": {"source": "a calculated one from the Alexandria database", "space_group": "C2/m", "cell": {"a": 5.891, "b": 15.725, "c": 7.574, "beta": 111.12}, "sites": [["Sr", "2a", 0, 0, 0], ["Ag", "2d", 0, 0.5, 0.5], ["Ag", "4e", 0.25, 0.25, 0], ["In", "2c", 0, 0, 0.5], ["In", "8j", 0.0907, 0.3906, 0.214], ["In", "8j", 0.1608, 0.1798, 0.3433]]}}, "notes_on_the_results": {"notes": ["The AgIn₂ in the mixture lies 19 meV per atom below a measured form, which is in space group I4/mcm (COD 1509415).", "No moments survive from a start with parallel spins."]}, "run_times": {"relaxation_and_ground_state": ["The learned potential PET-MAD, first guess at the structure, which DFT may not use (13 atoms): 21 s on 4 vCPUs (AMD EPYC).", "r²SCAN single point, 2 runs (13 atoms): 32 s (36 k-points, spin-polarised) and 35 s (108 k-points, light settings) on 4 vCPUs (Intel Xeon).", "r²SCAN single point, 2 runs (13 atoms): 10 s (108 k-points, spin-polarised, light settings) and 52 s (320 k-points) on 16 vCPUs.", "r²SCAN relaxation (13 atoms, 160 k-points, 5 steps): 14 s on 16 vCPUs (AMD EPYC).", "r²SCAN single point with band energies (13 atoms, 192 k-points, bands at 243 k-points): 34 s on 16 vCPUs (Intel Xeon).", "Together these used 35 vCPU-minutes."]}}